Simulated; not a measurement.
{"material": "monolayer SnSe₂ on CoSi₂(111)", "family": "contacts to monolayer semiconductors", "design": {"channel": "SnSe2", "contact": "CoSi2", "face": null}, "system": "monolayer SnSe₂ on CoSi₂(111)", "channel": "SnSe₂", "contact": "CoSi₂", "contact_structure": "fluorite", "contact_face": "(111)", "method": "One unstrained sheet on a slab of the contact, relaxed in r²SCAN+rVV10 by our DFT code, with 0.1 eV of Gaussian smearing, from a structure that the learned potential PET-MAD had chosen and relaxed. The free sheet's HSE06 band edges, with spin–orbit shifts from r²SCAN in VASP, are placed by the electrostatic potential at the sheet's innermost atoms. The values are the cells' weighted mean.", "check_against_measurements": {"summary": "Against published spectra of 18 monolayers on clean conductors (such as those of Bruix et al.), hole barriers were 0.20 eV off (root mean square, and 0.64 at worst), and the change from one channel to another 0.13 eV off, while three monolayer transistors' electron barriers (Xing et al. and Liu et al.) were 0.16 to 0.63 eV under the calculated ones. The change from one contact to another is much less sure: in those spectra it was 0.23 eV off, no better than predicting no change (0.20), and in devices, mostly of thicker flakes that were calculated as one sheet, it was 0.34 eV off against 0.42, a gain that rests on one laboratory's series, with only 5 of 14 large calculated changes measured at half their size or more. One more measured contact gave no result, as its relaxation didn't settle. A later comparison, with one spectrum each of MoSSe, WSSe, PtTe₂, phosphorene, arsenene and PbI₂ (such as that of Sakano et al.), was worse: their hole barriers were 0.38 eV off (0.73 for phosphorene), and a change of channel 0.41 eV, against 0.73 for predicting none. Beyond those, only the dichalcogenides of Mo and W, PtSe₂, InSe and GaSe were compared. The other properties, the metallic compounds and most of the other contacts weren't.", "properties": {"electron barrier": {"bar": "missed, with an error of 0.23 eV in a change of contact in spectra, against 0.20 for predicting no change, though it met the bar in devices and, over all the spectra, for a change of channel", "least_change_taken_as_resolved": "0.45 eV"}, "hole barrier": {"bar": "missed, with an error of 0.23 eV in a change of contact in spectra, against 0.20 for predicting no change, though it met the bar in devices and, over all the spectra, for a change of channel", "least_change_taken_as_resolved": "0.45 eV"}}, "failed": {"a barrier's change between two contacts, against spectra": "an error in a change of 0.23 eV, against a bar of 0.40 and 0.20 for predicting no change, though it beat that against devices"}}, "limits": "This is an ideal, clean and static contact to an undoped sheet, unlike a metal that is evaporated straight onto one. The free sheet's edges are moved rigidly, which leaves out the contact's screening of the gap and the mixing of their states. Barriers read from transistors can be far lower. Only pure Fe, Co and Ni have spin, and no charge density wave is looked for, though a contact's free top layer can relax into one. The sheet can shift one thin slab's work function by up to about 0.3 eV.", "caution": "Some of these results are doubtful; see the notes after them.", "definitions": "The electron barrier is the sheet's conduction edge less the Fermi level, and the hole barrier the Fermi level less its valence edge. The spacing is between the two facing planes of atoms. The work of separation parts the two without letting either relax.", "free_sheet": {"structure": "1T", "lattice_A": [3.816, 3.816], "ionisation_energy_eV": 6.482, "electron_affinity_eV": 5.047}, "values": {"electron_barrier_eV": 0.007, "hole_barrier_eV": 1.428, "work_function_of_slab_underside_eV": 5.258, "vacuum_level_change_on_adding_sheet_eV": -0.26, "rigid_work_of_separation_J_per_m2": 1.079, "spacing_between_outer_planes_A": 2.278}, "cells": [{"contact_thickness": "9 planes", "contact_strains": [0.017, 0.017], "area_A2": 12.61, "weight": 0.5, "values": {"electron_barrier_eV": -0.035, "hole_barrier_eV": 1.47, "work_function_of_slab_underside_eV": 5.226, "vacuum_level_change_on_adding_sheet_eV": -0.273, "rigid_work_of_separation_J_per_m2": 1.212, "spacing_between_outer_planes_A": 2.285}, "largest_force_eV_per_A": 0.015, "structure_from_learned_potential": {"cell_A": [[3.816, 0.0, 0.0], [-1.908, 3.305, 0.0], [0.0, 0.0, 26.896]], "symbols": ["Sn", "Se", "Se", "Si", "Co", "Si", "Si", "Co", "Si", "Si", "Co", "Si"], "positions_A": [[0.357, 2.418, 18.346], [0.324, 4.602, 19.896], [2.315, 3.552, 16.527], [-0.058, -0.044, 14.244], [-0.057, 2.159, 13.601], [1.85, 1.058, 12.96], [0.0, 2.203, 11.351], [1.908, 1.102, 10.661], [0.0, 0.0, 9.889], [1.908, 1.102, 8.337], [0.0, 0.0, 7.602], [0.0, 2.203, 7.0]]}, "structure_after_dft": {"cell_A": [[3.816, 0.0, 0.0], [-1.908, 3.305, 0.0], [0.0, 0.0, 26.896]], "symbols": ["Sn", "Se", "Se", "Si", "Co", "Si", "Si", "Co", "Si", "Si", "Co", "Si"], "positions_A": [[0.345, 2.44, 18.254], [0.324, 4.628, 19.807], [2.25, 3.538, 16.493], [-0.035, -0.028, 14.208], [-0.03, 2.18, 13.58], [1.876, 1.076, 12.979], [0.0, 2.203, 11.331], [1.908, 1.102, 10.674], [0.0, 0.0, 9.929], [1.908, 1.102, 8.368], [0.0, 0.0, 7.661], [0.0, 2.203, 7.052]]}}, {"contact_thickness": "12 planes", "contact_strains": [0.017, 0.017], "area_A2": 12.61, "weight": 0.5, "values": {"electron_barrier_eV": 0.048, "hole_barrier_eV": 1.387, "work_function_of_slab_underside_eV": 5.29, "vacuum_level_change_on_adding_sheet_eV": -0.246, "rigid_work_of_separation_J_per_m2": 0.946, "spacing_between_outer_planes_A": 2.271}, "largest_force_eV_per_A": 0.021, "structure_from_learned_potential": {"cell_A": [[3.816, 0.0, 0.0], [-1.908, 3.305, 0.0], [0.0, 0.0, 29.928]], "symbols": ["Sn", "Se", "Se", "Si", "Co", "Si", "Si", "Co", "Si", "Si", "Co", "Si", "Si", "Co", "Si"], "positions_A": [[0.326, 2.416, 21.378], [0.293, 4.599, 22.928], [2.286, 3.548, 19.558], [-0.071, -0.05, 17.275], [-0.071, 2.154, 16.629], [1.837, 1.052, 15.994], [0.0, 2.203, 14.379], [1.908, 1.102, 13.698], [0.0, 0.0, 12.941], [1.908, 1.102, 11.386], [0.0, 0.0, 10.653], [0.0, 2.203, 9.894], [0.0, 0.0, 8.34], [0.0, 2.203, 7.6], [1.908, 1.102, 7.0]]}, "structure_after_dft": {"cell_A": [[3.816, 0.0, 0.0], [-1.908, 3.305, 0.0], [0.0, 0.0, 29.928]], "symbols": ["Sn", "Se", "Se", "Si", "Co", "Si", "Si", "Co", "Si", "Si", "Co", "Si", "Si", "Co", "Si"], "positions_A": [[0.382, 2.476, 21.31], [0.36, 4.663, 22.864], [2.315, 3.59, 19.538], [-0.028, -0.022, 17.267], [-0.024, 2.185, 16.631], [1.882, 1.081, 15.982], [0.0, 2.203, 14.373], [1.908, 1.102, 13.689], [0.0, 0.0, 12.951], [1.908, 1.102, 11.377], [0.0, 0.0, 10.661], [0.0, 2.203, 9.919], [0.0, 0.0, 8.37], [0.0, 2.203, 7.636], [1.908, 1.102, 7.023]]}}], "notes_on_the_results": {"notes": ["in the slab's own method the sheet's conduction edge lies at −0.18 eV from the Fermi level, so with 0.1 eV of smearing electrons enter that band and hold the Fermi level there; the electron barrier uses HSE06's edge with its spin–orbit shift, which lies at +0.19 eV from that one", "the sheet is chemically bound, by over 1 J/m², so mixed states may lie in its gap, and the barriers only say where the free sheet's edges would lie"]}, "run_times": ["starting structure from the learned potential PET-MAD, 2 runs (12 to 15 atoms): 17 to 20 s each on 16 vCPUs (AMD EPYC).", "r²SCAN+rVV10 relaxation in our DFT code, 2 runs (12 to 15 atoms): 43 to 228 s each on 16 vCPUs (AMD EPYC, Intel Xeon).", "r²SCAN+rVV10 single point in our DFT code, 2 runs (12 to 15 atoms): 29 to 46 s each on 16 vCPUs (AMD EPYC, Intel Xeon).", "r²SCAN+rVV10 single points on the whole and its two parts in our DFT code, 2 runs (12 to 15 atoms): 54 to 55 s each on 16 vCPUs (AMD EPYC, Intel Xeon)."]}